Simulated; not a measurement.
{"formula": "CaY2Au3In3", "space_group": "Amm2", "property": "plasma frequency and Fermi velocity", "method": {"name": "r²SCAN", "program": "The DFT code and BoltzTraP2 26.3.1", "known_error": "In our tests on 28 metals, its plasma frequencies missed the measured ones by 13% in the median and were mostly too high, most of all in the magnets Fe and FeSn, at 1.7 and 2.6 times the measured."}, "notes": ["BoltzTraP2 interpolated the bands from 443 irreducible k-points. The sums over the Fermi surface are at 300 K, without spin–orbit coupling. The plasma frequency is Drude's, unscreened. All electrons are taken to have one mean free path λ, which isn't calculated. Correlations that make electrons heavier are left out."], "values": {"plasma_frequency_eV": 3.76, "rms_fermi_velocity_1e5_m_per_s": 5.15, "resistivity_times_mean_free_path_1e-16_ohm_m2": 19.6, "lowest_plasma_frequency_eV": 2.69, "highest_plasma_frequency_eV": 5.21, "resistivity_times_mean_free_path_along_best_axis_1e-16_ohm_m2": 10.5, "resistivity_times_mean_free_path_along_worst_axis_1e-16_ohm_m2": 36.0}, "structure": {"cell": {"a": 3.936, "b": 13.481, "c": 7.801}, "sites": [["Ca", "2a", 0, 0, 0], ["Y", "4d", 0, 0.2025, 0.3951], ["Au", "2a", 0, 0, 0.5913], ["Au", "4e", 0.5, 0.1697, 0.1001], ["In", "2b", 0.5, 0, 0.3321], ["In", "4e", 0.5, 0.129, 0.7297]], "relaxed_in": "r²SCAN", "starting_structure": "a calculated one from the Open Quantum Materials Database"}, "ground_state": {"method": "r²SCAN", "program": "dft", "energy_above_hull_meV_per_atom": 7, "magnetic_order": "none"}, "notes_on_the_results": {"notes": ["The plasma frequency is 5.21 eV along a, 2.82 along b and 2.69 along c, with a root mean square of 3.76. On their own k-mesh, these sums have 0.47 states per eV and atom at the Fermi level.", "The resistivity times λ is 10.5 × 10⁻¹⁶ Ω m² along a, 32.6 along b and 36.0 along c, with a harmonic mean of 19.6."]}, "run_times": {"this_property": ["r²SCAN single point with band energies (9 atoms, 224 k-points, bands at 73 k-points): 35 s on 4 vCPUs (AMD EPYC).", "r²SCAN single point with band energies, 4 runs (9 atoms, 224 k-points): from 17 s (bands at 189 k-points) to 32 s (bands at 320 k-points) on 16 vCPUs (AMD EPYC), summing to 99 s.", "BoltzTraP2, band interpolation and Boltzmann transport, 3 runs (9 atoms, 6 bands): from 7 s (443 irreducible k-points) to 13 s (189 irreducible k-points) on 4 vCPUs (AMD EPYC), summing to 32 s.", "Together these used 31 vCPU-minutes."]}}